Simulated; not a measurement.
{"formula": "Mn2O(PO4)", "space_group": "C2/c", "property": "relaxed structure and formation energy", "method": {"name": "r²SCAN+U (U = 1.7 eV on Mn)", "program": "dft", "known_error": "On oxides and halides with a U in our tests, it missed measured formation enthalpies by 0.03 eV per atom and volumes by 1% on average. Its competing phases and elements may have used any of our builds. Put on one zero, their energies agreed within 0.13 meV per atom in nine of ten, but about one magnetic run in fifty ended in another state."}, "notes": ["A learned potential took the relaxation's first steps, and DFT finished it. No distortion of lower symmetry was looked for, except any that an order of spins or orbitals brings, so the crystal may be unstable against one.", "The hull is built from a list of measured and predicted phases of these elements, in the same method. Most of those were relaxed by a learned potential and then loosely by DFT, which in a few left the potential's cell as it was.", "The energies of the metals with a U, and of O₂, F₂ and Cl₂, each have a shift that is fitted to measured formation enthalpies.", "A label such as Mn1 counts that element's sites, in the structure's order.", "The formation energy is relative to Mn's fitted energy, black P (measured enthalpies usually start from red P or else from white P, which lies higher) and O₂'s fitted energy.", "Its gap is called direct or indirect in the zone of the magnetic cell, which is twice as large as the crystal's primitive cell and folds its bands.", "In our tests on oxides, the gap in r²SCAN with a U missed measured ones by 0.5 eV on average, and was about as often too wide as too narrow.", "r²SCAN+U can choose the wrong magnetic order, or give one to a crystal that really has none."], "caution": "Some of these results are doubtful; see the notes after them.", "structure": {"cell": {"a": 13.101, "b": 6.63, "c": 9.741, "beta": 121.43}, "sites": [["Mn", "8f", 0.0407, 0.2468, 0.481], ["Mn", "8f", 0.1341, 0.1042, 0.8323], ["P", "8f", 0.1816, 0.4157, 0.3109], ["O", "8f", 0.0141, 0.0931, 0.8842], ["O", "8f", 0.0817, 0.4868, 0.1456], ["O", "8f", 0.1348, 0.2277, 0.3541], ["O", "8f", 0.2068, 0.1401, 0.6967], ["O", "8f", 0.2138, 0.4186, 0.9377]], "relaxed_in": "r²SCAN+U (U = 1.7 eV on Mn)", "before_relaxation": {"source": "a calculated one from the Materials Project", "space_group": "C2/c", "cell": {"a": 13.083, "b": 6.514, "c": 9.74, "beta": 120.99}, "sites": [["Mn", "8f", 0.0426, 0.2403, 0.4834], ["Mn", "8f", 0.1356, 0.1102, 0.8346], ["P", "8f", 0.18, 0.4119, 0.3093], ["O", "8f", 0.0151, 0.0985, 0.8866], ["O", "8f", 0.0813, 0.4766, 0.1425], ["O", "8f", 0.135, 0.223, 0.3575], ["O", "8f", 0.2071, 0.1439, 0.6954], ["O", "8f", 0.2093, 0.4164, 0.9318]]}}, "values": {"formation_energy_eV_per_atom": -2.319, "energy_above_hull_meV_per_atom": 5, "band_gap_eV": 0.81, "gap_is_direct": true, "least_direct_gap_eV": 0.81, "density_g_per_cm3": 4.06, "volume_Å3_per_atom": 11.28, "magnetic_order": "antiferromagnetic", "kind_of_order_is_decided_in_this_method": true, "net_moment_μB_per_formula_unit": 0.0, "dimensions_of_bonding": 3, "is_polar": false, "nearest_neighbours_Å": {"P–O": 1.53, "Mn–O": 1.89}, "neighbours": {"Mn1": "7 O (6 at 2.06 to 2.40 and 1 at 2.85 Å) [1 more O at 3.35 Å]", "Mn2": "6 O at 1.89 to 2.32 Å", "P": "4 O (1 at 1.53, 2 at 1.54 and 1 at 1.55 Å)", "O1": "4 Mn (3 at 1.89 to 2.06 and 1 at 2.40 Å)", "O2, O4 and O5": "1 P at 1.53 to 1.55 Å and 2 Mn at 2.01 to 2.32 Å", "O3": "1 P at 1.54 Å and 3 Mn (1 at 2.16, 1 at 2.21 and 1 at 2.85 Å)"}, "shortest_distances_of_other_pairs_Å": {"Mn–Mn": 3.01, "Mn–P": 3.03}, "lowest_mixture_of_other_formulas": [{"formula": "Mn2P2O7", "space_group": "C2/m", "share_of_atoms": 0.458, "formation_energy_eV_per_atom": -2.459}, {"formula": "Mn7O8(PO4)", "space_group": "I4_1/acd", "share_of_atoms": 0.417, "formation_energy_eV_per_atom": -2.173, "structure_is_by_analogy": true}, {"formula": "MnPO4", "space_group": "P2_1/c", "share_of_atoms": 0.125, "formation_energy_eV_per_atom": -2.34, "structure_is_by_analogy": true}], "energy_above_that_mixture_meV_per_atom": 5}, "notes_on_the_results": {"notes": ["Through its 7 O, Mn1 shares edges with 6 Mn and 1 P, and corners with 1 Mn and 3 P. Through its 6 O, Mn2 shares edges with 5 Mn, and corners with 1 Mn (Mn–O–Mn 140°) and 4 P. Through its 4 O, P shares an edge with 1 Mn, and corners with 7 Mn.", "Another structure of this formula, one from the Materials Project in space group P-1, lies 4 meV per atom below the crystal, which counts as a tie, and has nearly the same volume.", "Occupations of the d shells' natural orbitals, out of 1 for each spin, with U = 1.7 eV on Mn: Mn1, majority 1.00 × 2, 0.99 × 2, 0.95 and minority 0.09, 0.07, 0.04, 0.03, 0.02; Mn2, majority 1.00 × 2, 0.99 × 2, 0.56 and minority 0.20, 0.10, 0.06 × 2, 0.05.", "The electrons with a U may settle in several states, and this is the lowest that a search found in this cell."]}, "run_times": {"relaxation_and_ground_state": ["The learned potential PET-OMat, first guess at the structure, which DFT may not use (32 atoms): 12 s on 4 vCPUs (AMD EPYC).", "r²SCAN+U single point, 67 runs (spin-polarised): from 10 s (32 atoms, 30 k-points) to 89 s (64 atoms, 72 k-points) on 16 vCPUs, summing to 30 min.", "r²SCAN+U search for the lowest filling of the orbitals (32 atoms, 12 k-points, spin-polarised, light settings): 1.7 min on 4 vCPUs (AMD EPYC).", "r²SCAN+U search for the lowest filling of the orbitals (64 atoms, 6 k-points, spin-polarised, light settings): 28 s on 16 vCPUs (AMD EPYC).", "r²SCAN+U relaxation, 8 runs (32 atoms, spin-polarised): from 36 s (60 k-points, 6 steps) to 2.4 min (60 k-points, 9 steps) on 16 vCPUs (AMD EPYC), summing to 9.1 min.", "r²SCAN+U single point with band energies, 2 runs (64 atoms, 72 k-points, spin-polarised): 2.3 min (bands at 46 k-points) and 3.5 min (bands at 115 k-points) on 16 vCPUs (AMD EPYC).", "Together these used 12 vCPU-hours."]}}